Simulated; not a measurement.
{"formula": "PdTe2", "space_group": "Cmc2_1", "property": "plasma frequency and Fermi velocity", "method": {"name": "r²SCAN+rVV10", "program": "The DFT code and BoltzTraP2 26.3.1", "known_error": "In our tests on 28 metals, its plasma frequencies missed the measured ones by 13% in the median and were mostly too high, most of all in the magnets Fe and FeSn, at 1.7 and 2.6 times the measured."}, "notes": ["BoltzTraP2 interpolated the bands from 624 irreducible k-points. The sums over the Fermi surface are at 300 K, without spin–orbit coupling. The plasma frequency is Drude's, unscreened. All electrons are taken to have one mean free path λ, which isn't calculated. Correlations that make electrons heavier are left out."], "caution": "The crystal's structure or ground state is in some doubt; see the notes after the results.", "values": {"plasma_frequency_eV": 3.52, "rms_fermi_velocity_1e5_m_per_s": 5.28, "resistivity_times_mean_free_path_1e-16_ohm_m2": 22.7, "lowest_plasma_frequency_eV": 3.34, "highest_plasma_frequency_eV": 3.79, "resistivity_times_mean_free_path_along_best_axis_1e-16_ohm_m2": 20.3, "resistivity_times_mean_free_path_along_worst_axis_1e-16_ohm_m2": 24.7}, "measured": ["Measured on PdTe2 (P-3m1): plasma energy 4.5 eV (in the basal plane, 10 K, infrared reflectivity).", "Measured on Te2Pd (P-3m1): plasma energy 4.5 eV (roughly, in the basal plane, at a low temperature, from the optical conductivity's spectral weight, on a single crystal)."], "structure": {"cell": {"a": 4.011, "b": 6.955, "c": 11.019}, "sites": [["Pd", "4a", 0, 0.1643, 0], ["Te", "4a", 0, 0.1691, 0.3747], ["Te", "4a", 0, 0.5024, 0.6256]], "relaxed_in": "r²SCAN+rVV10", "starting_structure": "a calculated one from the Open Quantum Materials Database"}, "ground_state": {"method": "r²SCAN+rVV10", "program": "dft", "energy_above_hull_meV_per_atom": 33, "magnetic_order": "none"}, "notes_on_the_results": {"notes": ["The plasma frequency is 3.79 eV along c, 3.41 along b and 3.34 along a, with a root mean square of 3.52. On their own k-mesh, these sums have 0.44 states per eV and atom at the Fermi level.", "The resistivity times λ is 20.3 × 10⁻¹⁶ Ω m² along c, 23.8 along b and 24.7 along a, with a harmonic mean of 22.7.", "The remaining notes are on the crystal's structure and ground state.", "The crystal's relaxation moved far from the starting structure.", "The crystal's structure is within 0.1 Å of space group P6_3mc.", "The crystal lies 33 meV per atom above another structure of this formula, a measured one (COD 2004955) in space group P-3m1."]}, "run_times": {"this_property": ["r²SCAN+rVV10 single point with band energies, 5 runs (6 atoms, 300 k-points): from 10 s (bands at 111 k-points) to 19 s (bands at 624 k-points) on 16 vCPUs (AMD EPYC), summing to 71 s.", "BoltzTraP2, band interpolation and Boltzmann transport, 3 runs (6 atoms): from 8 s (9 bands, 111 irreducible k-points) to 9 s (7 bands, 248 irreducible k-points) on 4 vCPUs (AMD EPYC), summing to 25 s.", "Together these used 21 vCPU-minutes."]}}